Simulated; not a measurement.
{"formula": "Al2SbAs", "space_group": "P-4m2", "property": "a dopant's or impurity's charge states, levels and formation energy", "of": {"defect": "interstitial Au"}, "series": ["Guests between the atoms in Al2SbAs (P-4m2)", "Au between the atoms in different crystals"], "results": {"r²SCAN+rVV10": {"method": {"name": "r²SCAN+rVV10 supercell at one k-point, searched from several starting structures in PBEsol, corrected for its size, and set against HSE06's band edges, with the energies of the states that are stable or nearly so from a larger supercell of 96 atoms at four k-points", "program": "VASP 6.6.1 for the supercells and the alignment of the band edges, and our DFT code for the host's permittivities, gap in HSE06 and competing phases, with our own scripts for the search, the relaxations and the size correction", "known_error": "As it's run here, against 10 measured levels of interstitials (all in Si or Ge), this method was 0.08 eV off on average, or 7% of the gap (18% at worst), where guessing mid-gap is 27% off. Any that it didn't find in the gap (2) count as at its edge. That passed our mark. As it's run here, against 33 measured levels of 4d and 5d metals on a site (21 in Si or Ge), this method was 0.18 eV off on average, or 14% of the gap (35% at worst), and mostly too high, where guessing mid-gap is 26% off. Any that it didn't find in the gap (5) count as at its edge. That passed our mark. The tests of the method as it's run here weren't blind: the calculation, and our rules for which values count, were refined after results on those cases had been seen, though nothing was fitted to them. Formation energies were checked only for 8 interstitial 3d metals in Si, and were 0.43 eV (16%) from measured ones on average, and mostly too low.", "formation_energies": "They are VASP's, all raised by 0.03 eV, which is our DFT code's difference from it on single points at a charge of +1, each with its own elements. That is because VASP's PAW files here are lighter."}, "values": {"host_band_gap_in_HSE06_eV": 1.33, "stable_charges": [1, -1], "further_charges_may_be_stable": true, "transition_levels": [{"charges": "+1/-1", "above_valence_band_eV": 1.02, "below_conduction_band_eV": 0.31}], "formation_energy_with_fermi_level_at_valence_band_top_eV": {"+2": 1.93, "+1": 1.3, "-1": 3.34}, "formation_energy_with_fermi_level_in_mid_gap_eV": 1.96, "growth_for_these_energies": {"favours_the_defect": "most", "chemical_potentials_from_elements_at_0_K_eV": {"Au": -0.42}, "in_equilibrium_with": ["the phases into which the crystal would decompose, in its place", "elemental Sb", "solid AlSb from the Materials Project", "solid AuAl₂ from the Materials Project"]}}, "bader_charges": {"method": "Bader's partition of r²SCAN+rVV10's density in our DFT code, on VASP's structures and spins, in units of e. They are usually much smaller than formal charges.", "by_the_cell's_charge": {"+1": {"guest": -0.93, "nearest_neighbours": [{"element": "Al", "count": 3, "mean_charge": 1.99, "in_the_perfect_crystal": 1.99}, {"element": "Sb", "count": 2, "mean_charge": -1.43, "in_the_perfect_crystal": -1.91}, {"element": "As", "count": 1, "mean_charge": -1.69, "in_the_perfect_crystal": -2.06}]}, "−1": {"guest": -1.38, "nearest_neighbours": [{"element": "Al", "count": 4, "mean_charge": 2.0, "in_the_perfect_crystal": 1.99}, {"element": "As", "count": 2, "mean_charge": -1.93, "in_the_perfect_crystal": -2.06}]}}}, "second_code": {"method": "Our DFT code repeated the stable states in r²SCAN+rVV10 as single points on VASP's structures and spins, with its own PAW files and its own energies of the elements. It then searched each for a lower electronic state, with the spin free and the atoms held. The structures, the band edges, any change in a larger supercell and any hydrogen-like estimate are taken from the first calculation, so those aren't checked.", "levels_above_valence_band": {"(+1/−1)": {"VASP_eV": 1.02, "dft_eV": 1.04, "difference_as_percent_of_the_gap": 1.6}}, "formation_energy_from_the_elements_in_mid_gap": {"VASP_eV": 1.52, "dft_eV": 1.54, "difference_as_percent": 1.8}, "search_by_charge": {"+1": "It found no state more than 0.05 eV lower.", "−1": "It found no state more than 0.05 eV lower."}}, "g0w0": {"method": "Our DFT code ran G₀W₀ from r²SCAN, without spin–orbit coupling, on the host's own cell, with a k-mesh of 4×4×3, and on the defect's closed shells, with the supercell's 48 sites and one k-point. A closed shell's quasiparticle gives the level with the atoms held, and our own code corrects that for the cell's size, taking its charge as a point. VASP's energy of the relaxation that follows is added where an electron leaves, and subtracted where one arrives. A level that takes several electrons at once is the mean of its steps. These levels weren't converged in the cell's size or checked against measurements, and a d or f level can depend strongly on the functional from which G₀W₀ starts.", "host's_gap_eV": 1.6, "levels": {"(+1/−1)": {"r²SCAN+rVV10's_level_as_percent_of_HSE06's_gap": 77, "G₀W₀'s_level_above_its_valence_band_eV": 1.16, "as_percent_of_its_gap": 73, "steps": [{"from_charge": 1, "to_charge": 0, "G₀W₀'s_level_with_the_atoms_held_eV": 1.44, "r²SCAN+rVV10's_relaxation_energy_eV": 0.18, "change_in_a_larger_supercell_eV": -0.04}, {"from_charge": -1, "to_charge": 0, "G₀W₀'s_level_with_the_atoms_held_eV": 1.08, "r²SCAN+rVV10's_relaxation_energy_eV": 0.15, "change_in_a_larger_supercell_eV": -0.13}]}}}}, "HSE06": {"method": {"name": "HSE06 supercell at one k-point, with the atoms relaxed from where r²SCAN+rVV10 left them after a search in PBEsol, and corrected for its size, with r²SCAN+rVV10's changes of energy in a larger supercell of 96 atoms at four k-points", "program": "Our DFT code, after the semilocal runs in VASP 6.6.1, with our own scripts for the search, the relaxations and the size correction", "known_error": "As it's run here, against 9 measured levels of interstitials (all in Si or Ge), this method was 0.13 eV off on average, or 12% of the gap (28% at worst), where guessing mid-gap is 26% off. Any that it didn't find in the gap (2) count as at its edge. That missed our pass mark, since it lacked over a fifth of the levels. It gave no value for 1 more. As it's run here, against 33 measured levels of 4d and 5d metals on a site (21 in Si or Ge), this method was 0.12 eV off on average, or 10% of the gap (32% at worst), and mostly too high, where guessing mid-gap is 26% off. Any that it didn't find in the gap (6) count as at its edge. That passed our mark. The tests of the method as it's run here weren't blind: the calculation, and our rules for which values count, were refined after results on those cases had been seen, though nothing was fitted to them."}, "values": {"host_band_gap_eV": 1.34, "stable_charges": [1, -1], "further_charges_may_be_stable": true, "transition_levels": [{"charges": "+1/-1", "above_valence_band_eV": 1.09}]}}, "DD-RSH-CAM": {"method": {"name": "DD-RSH-CAM supercell at one k-point, with the atoms relaxed from where r²SCAN+rVV10 left them after a search in PBEsol, and corrected for its size, with r²SCAN+rVV10's changes of energy in a larger supercell of 96 atoms at four k-points", "program": "Our DFT code, after the semilocal runs in VASP 6.6.1, with our own scripts for the search, the relaxations and the size correction", "known_error": "As it's run here, against 9 measured levels of interstitials (all in Si or Ge), this method was 0.23 eV off on average, or 20% of the gap (54% at worst), and mostly too high, where guessing mid-gap is 26% off. Any that it didn't find in the gap (2) count as at its edge. That missed our pass mark, since it lacked over a fifth of the levels. It gave no value for 1 more. As it's run here, against 31 measured levels of 4d and 5d metals on a site (21 in Si or Ge), this method was 0.17 eV off on average, or 13% of the gap (32% at worst), and mostly too high, where guessing mid-gap is 25% off. Any that it didn't find in the gap (6) count as at its edge. That passed our mark. It gave no value for 2 more. The tests of the method as it's run here weren't blind: the calculation, and our rules for which values count, were refined after results on those cases had been seen, though nothing was fitted to them."}, "values": {"host_band_gap_eV": 1.42, "stable_charges": [1, -1], "further_charges_may_be_stable": true, "transition_levels": [{"charges": "+1/-1", "above_valence_band_eV": 1.14}]}}}, "formation_energy_from_the_elements_in_mid_gap": {"about": "The guest comes from its element at 0 K, and any atom that it replaces returns to its own, so no compound limits their chemical potentials. The Fermi level is in the middle of HSE06's gap, and each method has its own lowest charge there. The elements have r²SCAN's structures and magnetic orders in each method, but for weak moments and moves worth under 0.05 eV, and any change that r²SCAN found in a larger supercell is added in each. Unless it's noted otherwise, the r²SCAN and rev-vdW-DF2 values are VASP's, shifted by our DFT code's difference from it on single points in r²SCAN. The HSE06 value comes from the same code and supercells as its levels, with no dispersion forces. The rev-vdW-DF2 value comes from single points in VASP on r²SCAN's structures and spins, at each charge within 0.5 eV of the lowest in r²SCAN. HSE06's and rev-vdW-DF2's formation energies haven't been checked against measurements.", "r²SCAN+rVV10": {"program": "VASP, shifted towards our DFT code", "charge": 1, "energy_eV": 1.54}, "HSE06": {"program": "our DFT code", "charge": 1, "energy_eV": 1.53, "by_charge_with_fermi_level_at_valence_band_top_eV": {"+1": 0.86, "−1": 3.04}}, "rev-vdW-DF2": {"program": "VASP, shifted towards our DFT code", "charge": 1, "energy_eV": 1.54}, "agreement": {"on_the_sign": "they agree", "spread_eV": 0.01, "spread_as_percent_of_the_mean_size": 1}}, "explaining_quantities": {"about": "These are for the first supercell, and the charges that came out stable, except those whose energy is only an estimate. Each functional relaxes from the last one's structure, and stops once it's predicted to gain under 8 meV more (16 in r²SCAN, after its first step), so distances may be a few hundredths of an Å off its own minimum, or still the last one's. One k-point can split bonds that should be equal, by as much as 6% for a soft centre in a narrow gap, and so a splitting of that size doesn't show a real distortion. A guest's move off its site may be false too. Orbitals are Kohn–Sham ones at the supercell's one k-point, which misses the band edges, and count from that functional's own valence-band top with no correction for the cell's charge, so they aren't transition levels. The nearest atoms needn't all be bonded.", "host_band_edges_on_r²SCAN+rVV10's_structure_with_the_mean_potentials_aligned": {"r²SCAN+rVV10": {"valence_band_top_eV": 0.0, "conduction_band_bottom_eV": 1.02}, "HSE06": {"conduction_band_bottom_eV": 1.08}}, "host_static_permittivity_in_r²SCAN_principal_values": [11.1, 11.1, 11.2], "r²SCAN+rVV10": {"moments_and_shares": "within VASP's atomic spheres", "by_charge": {"+1": {"no_atom_moved_in_this_functional": true, "nearest_atoms_Å": {"Al": [2.59, 2.59, 2.61], "As": [2.62], "Sb": [2.69, 2.7]}, "largest_move_of_a_host_atom_Å": 0.21, "the_cell's_moment_μB": 0, "highest_filled_orbital": {"eV": -0.33, "percent_on_the_guest": 4}, "lowest_empty_orbital": {"eV": 1.15, "percent_on_the_guest": 28}}, "-1": {"no_atom_moved_in_this_functional": true, "nearest_atoms_Å": {"Al": [2.5, 2.5, 2.51, 2.51], "As": [3.02, 3.04, 3.06, 3.11], "Sb": [3.1, 3.13]}, "largest_move_of_a_host_atom_Å": 0.16, "the_cell's_moment_μB": 0, "highest_filled_orbital": {"eV": 0.61, "percent_on_the_guest": 35}, "lowest_empty_orbital": {"eV": 1.7, "percent_on_the_guest": 8}}}}, "HSE06": {"moments_and_shares": "Hirshfeld's and Voronoi's, in our DFT code", "by_charge": {"+1": {"nearest_atoms_Å": {"Al": [2.59, 2.6, 2.62], "As": [2.6], "Sb": [2.69, 2.69]}, "largest_move_of_a_host_atom_Å": 0.21, "the_cell's_moment_μB": 0, "highest_filled_orbital": {"eV": -0.37, "percent_on_the_guest": 2}, "lowest_empty_orbital": {"eV": 1.55, "percent_on_the_guest": 11}}, "-1": {"nearest_atoms_Å": {"Al": [2.51, 2.51, 2.51, 2.51], "As": [3.03, 3.04, 3.07, 3.12], "Sb": [3.09, 3.13]}, "largest_move_of_a_host_atom_Å": 0.16, "the_cell's_moment_μB": 0, "highest_filled_orbital": {"eV": 0.77, "percent_on_the_guest": 18}, "lowest_empty_orbital": {"eV": 2.05, "percent_on_the_guest": 2}}}}, "DD-RSH-CAM": {"moments_and_shares": "Hirshfeld's and Voronoi's, in our DFT code", "by_charge": {"+1": {"nearest_atoms_Å": {"Al": [2.6, 2.6, 2.62], "As": [2.61], "Sb": [2.69, 2.7]}, "largest_move_of_a_host_atom_Å": 0.21, "the_cell's_moment_μB": 0, "highest_filled_orbital": {"eV": -0.37, "percent_on_the_guest": 2}, "lowest_empty_orbital": {"eV": 1.64, "percent_on_the_guest": 10}}, "-1": {"no_atom_moved_in_this_functional": true, "nearest_atoms_Å": {"Al": [2.51, 2.51, 2.51, 2.51], "As": [3.02, 3.03, 3.06, 3.11], "Sb": [3.09, 3.13]}, "largest_move_of_a_host_atom_Å": 0.16, "the_cell's_moment_μB": 0, "highest_filled_orbital": {"eV": 0.78, "percent_on_the_guest": 18}, "lowest_empty_orbital": {"eV": 2.13, "percent_on_the_guest": 3}}}}}, "structure": {"host": {"relaxed_in": "r²SCAN+rVV10", "relaxed_by": "our DFT code", "cell": {"a": 4.179, "c": 5.918}, "sites": [["Al", "2g", 0, 0.5, 0.2691], ["Sb", "1a", 0, 0, 0], ["As", "1c", 0.5, 0.5, 0.5]], "starting_structure": "an ordered model of a disordered alloy, made by putting other elements into a structure from the Materials Project or the Crystallography Open Database and relaxing it with the learned potential PET-OMat"}, "defect_in_r²SCAN+rVV10": {"supercell_vectors_Å": [[-4.179, -8.358, -5.918], [4.179, -8.358, 5.918], [-8.358, 4.179, 5.918]], "the_16_nearest_atoms_from_the_guest_by_charge_Å": {"+1": [["Al", 0.01, -1.25, -2.26], ["Al", -2.22, 0.9, 0.98], ["Al", 2.22, 0.91, 1.04], ["As", 0.0, 0.96, 2.43], ["Sb", 2.28, -1.28, -0.63], ["Sb", -2.27, -1.28, -0.69], ["Al", 0.02, 2.91, -2.19], ["As", 0.0, 0.85, -3.59], ["Sb", 2.13, 2.96, -0.6], ["Sb", -2.11, 2.97, -0.64], ["Al", 0.0, -1.19, 3.7], ["As", 0.01, -3.24, 2.31], ["Al", -2.09, -3.32, 0.98], ["Al", 2.13, -3.34, 1.02], ["Al", -0.02, 3.13, 3.69], ["As", 0.01, -3.33, -3.59]], "-1": [["Al", -0.05, 2.07, -1.41], ["Al", -0.04, -2.07, -1.41], ["Al", -2.1, 0.03, 1.36], ["Al", 2.08, 0.0, 1.39], ["As", 2.12, 2.15, -0.01], ["As", 2.15, -2.15, -0.01], ["As", -2.2, -2.12, -0.03], ["Sb", -0.01, 0.04, 3.1], ["As", -2.22, 2.18, -0.03], ["Sb", -0.07, -0.01, -3.13], ["Al", -2.12, -4.16, 1.35], ["Al", 4.16, 2.13, -1.37], ["Al", 2.06, 4.21, 1.35], ["Al", 2.09, -4.2, 1.34], ["Al", 4.19, -2.1, -1.38], ["Al", -2.17, 4.21, 1.35]]}}}, "notes": {"on all the methods": ["Charges from +3 to −1 were calculated, in a supercell of 48 atoms whose images lie 11.1 Å apart. There, at one mean-value k-point, away from Γ, VASP relaxed 120 defect structures with PBEsol, and then, with r²SCAN+rVV10, the best at each charge that the defect held. A relaxation stops, often at its first step in the second functional, once it is predicted to gain under 4 meV more in the first or 8 meV in the second (16 after its first step), and that gain is counted. One that runs out of steps may have up to 50 meV left. The size correction (after Kumagai and Oba) uses a static permittivity of 11.1 to 11.2 by axis. Of the structures in PBEsol, 84 began from random places, at charges of +2, +1, 0 and −1, and one of these came to no usable end. An earlier best structure at each such charge was also relaxed further in PBEsol, towards a tolerance of 0.2 meV. Where PBEsol left other forms near the best there, the lowest few were relaxed in r²SCAN+rVV10 too. Last, nine in PBEsol began from the best structure of a nearby charge. That stage found no clearly lower state that is counted. Since the first supercell's size can decide between close structures, one more of them, at a charge of −1, was relaxed in r²SCAN+rVV10 in a larger one too. No clearly lower state came of that.", "Only its likeliest places and some random ones were calculated, so a lower one may have been missed.", "A guest that takes a host atom's site, and leaves that atom between the others, can count as this defect too, but the search often misses such forms. The values aren't compared with those of the two as separate defects, which may cost less.", "Only the nearest neighbours are listed, so longer bonds may be left out.", "Every value leaves out spin–orbit coupling, which in r²SCAN+rVV10 narrows the host's gap by 0.17 eV (17%). It is strong in the 5d shell of Au, so any level or spin that involves that shell is less sure.", "The host was relaxed with its symmetry kept. On a coarser k-mesh that both codes took, VASP's gap with the supercell's PAW files differs from our DFT code's in HSE06 by +0.025 eV (+1.9%), and in DD-RSH-CAM by +0.101 eV (+7.2%). The conduction-band bottom is set by our DFT code's gap, so depths below it from VASP's cells would change by as much against VASP's own.", "DD-RSH-CAM's share of exact exchange comes from the electronic permittivity in r²SCAN, and wasn't made self-consistent. Fitted to the screening in the random-phase approximation on r²SCAN's bands, its inverse range is 1.17 Å⁻¹.", "The search can still miss a lower structure. In 91 settled defects of a random sample, twelve further random starting structures at each charge that they held lowered the least energy at some Fermi level by over 0.1 eV in 11, in r²SCAN's first supercell. The median of those falls was 0.4 eV (17% of the gap), and the largest 1.9 eV. Counting unstable charges too, 27 of 424 states fell by over 0.1 eV. This record's search had one more round than was tested there, and how often that still misses a structure wasn't measured.", "To scale any error here, 0.1 eV is 7.5% of this crystal's gap in HSE06. The tests and other runs of ours that the methods' notes cite mostly used earlier builds of the programs."], "on r²SCAN+rVV10": ["Aligned by the mean electrostatic potential, HSE06's valence-band top lies 0.25 eV below r²SCAN+rVV10's, and its conduction-band bottom 0.06 eV above r²SCAN+rVV10's, whose gap is 1.02 eV with the supercell's settings. Unless it is said below, a deep level stays put while those edges move, so its depth changes by that edge's shift.", "With r²SCAN+rVV10, VASP also relaxed the states that are stable or nearly so in a larger supercell, of 96 atoms whose images lie 14.5 Å apart, and corrected them likewise. That changed their energies by +0.03 eV at +1, 0.00 eV at 0, +0.09 eV at 0 with the electron trapped and −0.13 eV at −1. In that cell they and the perfect crystal were last relaxed with four k-points in place of one, which by itself changed their energies by up to 0.06 eV, except that a state with a trapped or a widely spread carrier kept one, and takes that change from a state without it. The results include those changes, while the structures and the relaxation that follows a capture are the first cell's. Any other charge takes the change of the nearest one that was repeated without a trapped carrier. Counting from the valence-band top, the first cell alone gave (+1/0) at 1.01 eV; (0/−1) at 1.20 eV.", "The level (+1/−1) takes more than one electron at once, but there the charge 0 lies 0.04 eV higher with its electron self-trapped (and its self-interaction taken out), so near that a negative U isn't shown.", "At a charge of +1, it has 3 Al at 2.59 to 2.61 Å, 1 As at 2.62 Å and 2 Sb at 2.69 Å. At a charge of −1, it has 4 Al at 2.51 Å and 2 As at 3.03 Å.", "These energies put the crystal 37 meV per atom above its competing phases of other formulas, so it is taken as level with them, which narrows the chemical potentials' range or fixes them. From its element at 0 K, whatever else that would form, it costs 0.42 eV less.", "The following capture's numbers are only for information, and aren't settled, since one of its two states is never stable. At a charge of 0 the defect can capture a hole from the valence-band top, which frees 1.07 eV. The atoms then move, by 7.5 amu^½ Å in mass-weighted distance, and give 0.25 eV to phonons, so the emission peaks at 0.82 eV. Of that relaxation, 0.03 eV is the correction for the cell's size, mostly for the ions' polarisation beyond it. The motion and its forces are only those within the cell. By the forces that set off that motion, the phonons' mean energy is 19 meV, and so the Huang–Rhys factor is 13. That makes the band 0.16 eV wide at half its height in the cold, and 0.27 eV at 300 K. The two states' parabolas cross 0.68 eV up, which is the classical barrier to capture without light. Any error in HSE06's gap passes into these energies. This capture is at the level (+1/0), 1.07 eV above the valence-band top and 0.27 eV below the conduction-band bottom. That isn't among the levels above, since the state at a charge of 0 misses being stable by 0.04 eV where it comes nearest. In that state the electron traps itself. 38% of its orbital is on one Au, with 6% on one Sb nearby. The Au's 3 bonds to Al, of 2.59 to 2.61 Å, shorten by 0.02 Å. The Au moves 0.52 Å relative to those neighbours.", "Where Au has a partly filled d or f shell, its levels are less sure, since r²SCAN misplaces such a shell.", "With the Fermi level at the valence-band top, the formation energy is 2.65 eV at a charge of +3 and 2.36 eV at 0. By these runs those charges are never stable, and in a larger cell the defect may not keep +3.", "At a charge of +2, where it isn't stable, the last carriers may be the band's own, which only so small a cell holds near the defect.", "The chemical potentials rest on energies at 0 K in r²SCAN+rVV10, by our DFT code, of the elements, the host and any competing phases, each relaxed within its symmetry and searched for lower magnetic states in small cells. Those phases were picked from lists of known and predicted crystals by earlier calculations and learned potentials' estimates, so one may have been missed. Unmeasured cells that seem to be only the host with a little of the guest weren't counted."], "on HSE06": ["Our DFT code then relaxed the perfect cell and six of the defect's structures in HSE06, on the same lattice but without dispersion forces. The perfect cell's atoms moved by up to 0.01 Å, which gained 0.01 eV, and the defect's structures were given the same moves beforehand. The valence-band top and the gap of 1.34 eV are HSE06's by our DFT code for the crystal's own cell, whose atoms were relaxed likewise, but on a k-mesh and with its symmetry kept. That widened the gap by 0.01 eV.", "At each structure's end our DFT code searched for a lower electronic state, with the net spin free. The atoms were held in that search, so it can miss a state that is lower only once they have moved. For the states that count it found none more than 0.03 eV lower.", "With r²SCAN+rVV10, VASP also relaxed the states that are stable or nearly so in a larger supercell, of 96 atoms whose images lie 14.5 Å apart, and corrected them likewise. That changed their energies by +0.03 eV at +1, +0.09 eV at 0 and −0.13 eV at −1. In that cell they and the perfect crystal were last relaxed with four k-points in place of one, which by itself changed their energies by up to 0.06 eV, except that a state with a trapped or a widely spread carrier kept one, and takes that change from a state without it. HSE06 wasn't run in that cell, and its energies at those charges are given the same changes. Any other charge takes the change of the nearest one that was repeated without a trapped carrier. Where its own electron is spread and not trapped, that state takes the change of the one without it.", "As the Fermi level rises through the gap, the defect's charge goes from +1 to −1. (+1/−1) lies 1.09 eV above the valence-band top and 0.25 eV below the conduction-band bottom. It takes more than one electron at once, but there the charge 0 lies 0.10 eV higher, so near that a negative U isn't shown.", "Counting from the valence-band top, the study from r²SCAN+rVV10's energies, in HSE06's gap of 1.33 eV on r²SCAN's structure, has (+1/−1) at 1.02 eV.", "At a charge of +1, it has 3 Al at 2.60 Å, 1 As at 2.60 Å and 2 Sb at 2.69 Å. At a charge of −1, it has 4 Al at 2.51 Å and 2 As at 3.03 Å.", "The defect's own relaxation in HSE06 gained 0.01 eV at +3, 0.01 eV at +2, 0.01 eV at +1, 0.01 eV at 0 and 0.00 eV at −1.", "The following capture's numbers are only for information, and aren't settled, since one of its two states isn't counted as stable. At a charge of −1 the defect can capture a hole from the valence-band top, which frees 0.99 eV. The atoms then rearrange, by 53.2 amu^½ Å in mass-weighted distance, and give 0.24 eV to phonons, so the emission peaks at 0.75 eV. Of that relaxation, 0.03 eV is the correction for the cell's size, mostly for the ions' polarisation beyond it. The motion and its forces are only those within the cell. An atom moves by 1.5 Å or more, even to the nearest copy of the final structure. By the forces that set off that motion, the phonons' mean energy is 25 meV, and so the Huang–Rhys factor is 9.8. That makes the band 0.18 eV wide at half its height in the cold, and 0.27 eV at 300 K. The two states' parabolas cross 0.58 eV up, which is the classical barrier to capture without light. Any error in HSE06's gap passes into these energies. This capture is at the level (0/−1), 0.99 eV above the valence-band top and 0.35 eV below the conduction-band bottom. That isn't among the levels above, since the state at a charge of 0 misses being stable by 0.10 eV where it comes nearest. In that state, with one unpaired electron, it has 4 Al at 2.61 to 2.81 Å, 1 As at 2.84 Å and 4 Sb at 2.90 to 3.18 Å.", "Where Au has a partly filled d or f shell, its levels are less sure, since its starting structures and spins come from semilocal functionals, and a hybrid too can misplace such a shell."], "on DD-RSH-CAM": ["Our DFT code then relaxed the perfect cell and six of the defect's structures in DD-RSH-CAM, on the same lattice but without dispersion forces. The perfect cell's atoms moved by up to 0.01 Å, which gained 0.00 eV, and the defect's structures were given the same moves beforehand. The valence-band top and the gap of 1.42 eV are DD-RSH-CAM's by our DFT code for the crystal's own cell, whose atoms were relaxed likewise, but on a k-mesh and with its symmetry kept. That widened the gap by 0.01 eV. DD-RSH-CAM's share of exact exchange falls from 100% at short range to 11% at long range, which is the inverse of the crystal's electronic permittivity, and is half way between at 0.4 Å.", "At each structure's end our DFT code searched for a lower electronic state, with the net spin free. The atoms were held in that search, so it can miss a state that is lower only once they have moved. For the states that count it found none more than 0.03 eV lower.", "With r²SCAN+rVV10, VASP also relaxed the states that are stable or nearly so in a larger supercell, of 96 atoms whose images lie 14.5 Å apart, and corrected them likewise. That changed their energies by +0.03 eV at +1, +0.09 eV at 0 and −0.13 eV at −1. In that cell they and the perfect crystal were last relaxed with four k-points in place of one, which by itself changed their energies by up to 0.06 eV, except that a state with a trapped or a widely spread carrier kept one, and takes that change from a state without it. DD-RSH-CAM wasn't run in that cell, and its energies at those charges are given the same changes. Any other charge takes the change of the nearest one that was repeated without a trapped carrier. Where its own electron is spread and not trapped, that state takes the change of the one without it.", "As the Fermi level rises through the gap, the defect's charge goes from +1 to −1. (+1/−1) lies 1.14 eV above the valence-band top and 0.28 eV below the conduction-band bottom. It takes more than one electron at once, but there the charge 0 lies 0.04 eV higher, so near that a negative U isn't shown.", "Counting from the valence-band top, the study from r²SCAN+rVV10's energies, in HSE06's gap of 1.3 eV, has (+1/−1) at 1.02 eV. That puts (+1/−1) 0.31 eV below HSE06's conduction-band bottom.", "At a charge of +1, it has 3 Al at 2.61 Å, 1 As at 2.61 Å and 2 Sb at 2.70 Å. At a charge of −1, it has 4 Al at 2.51 Å and 3 As at 3.02 to 3.06 Å.", "The defect's own relaxation in DD-RSH-CAM gained 0.01 eV at +3, 0.02 eV at +2, 0.01 eV at +1, 0.01 eV at 0 and 0.00 eV at −1.", "The following capture's numbers are only for information, and aren't settled, since one of its two states isn't counted as stable. At a charge of −1 the defect can capture a hole from the valence-band top, which frees 1.10 eV. The atoms then rearrange, by 53.4 amu^½ Å in mass-weighted distance, and give 0.27 eV to phonons, so the emission peaks at 0.83 eV. Of that relaxation, 0.03 eV is the correction for the cell's size, mostly for the ions' polarisation beyond it. The motion and its forces are only those within the cell. An atom moves by 1.5 Å or more, even to the nearest copy of the final structure. By the forces that set off that motion, the phonons' mean energy is 22 meV, and so the Huang–Rhys factor is 12. That makes the band 0.18 eV wide at half its height in the cold, and 0.28 eV at 300 K. The two states' parabolas cross 0.65 eV up, which is the classical barrier to capture without light. Any error in DD-RSH-CAM's gap passes into these energies. This capture is at the level (0/−1), 1.10 eV above the valence-band top and 0.33 eV below the conduction-band bottom. That isn't among the levels above, since the state at a charge of 0 misses being stable by 0.04 eV where it comes nearest. In that state, with one unpaired electron, it has 4 Al at 2.62 to 2.82 Å, 1 As at 2.85 Å and 4 Sb at 2.90 to 3.17 Å.", "Where Au has a partly filled d or f shell, its levels are less sure, since its starting structures and spins come from semilocal functionals, and a hybrid too can misplace such a shell."]}, "run_times": ["HSE06 single point, with a search for lower states, in our DFT code, 2 runs (48 to 49 atoms): 167 to 367 s each on 8 vCPUs (AMD EPYC, Intel Xeon).", "HSE06 relaxation, with a search for lower states, in our DFT code, 8 runs (48 to 49 atoms): 83 to 776 s each on 8 vCPUs (AMD EPYC, Intel Xeon).", "HSE06 band edges of the host in our DFT code, 2 runs (4 atoms): 7 to 8 s each on 16 vCPUs (AMD EPYC).", "HSE06 relaxation of the host's own cell in our DFT code (4 atoms): 9 s on 8 vCPUs (AMD EPYC).", "DD-RSH-CAM single point, with a search for lower states, in our DFT code, 2 runs (48 to 49 atoms): 157 to 425 s each on 8 vCPUs (AMD EPYC, Intel Xeon).", "DD-RSH-CAM relaxation, with a search for lower states, in our DFT code, 8 runs (48 to 49 atoms): 157 to 905 s each on 8 vCPUs (AMD EPYC, Intel Xeon).", "DD-RSH-CAM band edges of the host in our DFT code, 2 runs (4 atoms): 8 to 14 s each on 16 vCPUs (AMD EPYC, Intel Xeon).", "DD-RSH-CAM relaxation of the host's own cell in our DFT code (4 atoms): 16 s on 8 vCPUs (Intel Xeon).", "HSE06 single point of a reference in our DFT code (1 atoms): 9 s on 8 vCPUs (AMD EPYC).", "r²SCAN+rVV10 single point, with a search for lower states, in our DFT code, 3 runs (48 to 49 atoms): 40 to 54 s each on 8 vCPUs (AMD EPYC, Intel Xeon).", "r²SCAN+rVV10 single point of a reference in our DFT code (1 atoms): 5 s on 8 vCPUs (AMD EPYC).", "G₀W₀ of the host in our DFT code (4 atoms): 16 s on 16 vCPUs (AMD EPYC).", "G₀W₀ of a doped supercell in our DFT code, 2 runs (49 atoms): 52 to 82 s each on 16 vCPUs (AMD EPYC, Intel Xeon)."]}